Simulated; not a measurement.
{"property": "core-level binding energies and their shifts (XPS)", "surface": "bare Ru(0001)", "species": "C6H6 (benzene), adsorbed whole. 3 of its C are each bonded to 1 Ru of the surface.", "structure_from": "r²SCAN+rVV10 in our DFT code relaxed it, after a search with a learned potential. It's the lowest structure found in which the adsorbate stays whole, and its reactions, which may lead lower, weren't searched for. In that functional it lies at -2.77 eV from the clean slab and the free adsorbate.", "series": ["Core levels after adsorption of substituted benzenes on bare Ru(0001), changing the substituent", "Core levels after adsorption of aromatic rings on bare Ru(0001), changing the ring", "Core levels after adsorption of C6H6 on the close-packed faces of bare metals, changing the metal", "Core levels after adsorption of C6H6 on the metals, nitrides and oxides that meet in selective deposition, changing the surface", "Core levels after adsorption of C6H6 on Ru(0001), changing how the surface is ended"], "slab": "The slab was cut from the bulk crystal, with 4 atomic layers. The lowest 2 are held at the bulk's places. Here its cell has 64 Ru, 6 C and 6 H in all, on 1.01 nm², which makes 0.99 of the added species per nm².", "definition": "A binding energy is the energy that takes one electron out of that atom's core shell, with the other electrons relaxed and the nuclei held, as in the main line of an X-ray photoelectron spectrum (XPS). It counts from the Fermi level. For a shift from a gas, the clean face's work function is added. A shift is this line less the other, so that a positive one is a higher binding energy. Its initial-state part is the change in the depth of the shell's Kohn–Sham level without a hole, and its final-state part is the rest, which is negative where the hole is better screened. Satellites, multiplets and vibrations are left out.", "method": "Plane-wave PAW DFT in VASP 6.6.1, in r²SCAN, RPBE and PBEsol, all on that one structure, with a cutoff of 450 eV, real-space projectors, Gaussian smearing of 0.15 eV, a shifted 3×3 mesh, and the Coulomb kernel cut off across the vacuum. The PAW files are Ru, C and H. Each energy is the difference of two self-consistent total energies, with and without the hole (ΔSCF). The hole is spherical and has no spin, and the rest of the core is frozen. The runs have no spin. The electron goes to the Fermi level. Our own classical correction, for a charge and its mirror image with the calculated dipole, takes out the repulsion of the hole's periodic images. Charges are Bader's, from critic2, and count the hole's own. They're only a rough guide to a shift, since a hole makes its atom's basin swell, and the border between two atoms of one element moves easily. So a species' gain of Bader electrons overstates what the hole draws from the slab, most of all where its atom is bonded to the surface. A bond here is a distance within about 0.4 Å of the sum of two covalent radii.", "scale": "The calculation gives only differences, so each functional is made to match one measured line of each element, which no shift depends on: C 1s at 290.84 eV in CH4 gas (as given by Wang and Chong, 2025); Ru 3d5/2 at 280 eV from the Fermi level in ruthenium (as given by the X-Ray Data Booklet).", "known_errors": "Our lab check was on faces of metals, clean and with atoms or small molecules. r²SCAN missed 19 measured shifts of the substrate's own top atoms by 0.07 eV on average, or 20% of their mean size (RPBE by 0.06 eV and PBEsol by 0.06 eV), and by 0.1 at most, and had the right sign in 15 of the 15 of 0.2 eV or more. It missed 34 binding energies by 0.20 eV on average, or 0.05% (RPBE by 0.26 eV and PBEsol by 0.27 eV), and by 0.7 at most. In a change of those from one species or surface to another it missed by 0.29 eV, or 23% of the changes' mean size. That met our own marks. It had no case like this one, with such a species on this sort of substrate, so these values' errors may be larger. On the molecules by which we chose the PAW files, r²SCAN's shifts differed on average from those of all-electron PySCF, whose whole core relaxes, by 0.05 eV for C (1%; 10 molecules; 0.03 eV in the final-state part alone) and 0.34 eV for Ru (5%; 3 molecules; 0.07 eV in the final-state part alone). In tests on Al, Cu or Ru, a line moved by 0.02 eV on average and 0.07 at most with the holes twice as far apart, at the same coverage (6 holes, in PBEsol); by 0.01 eV on average and 0.02 at most with a finer k-mesh (6 holes, in PBEsol); by 0.04 eV on average and 0.14 at most with a cutoff of 600 eV and exact projectors (6 holes, in r²SCAN). At the top of a tall species the holes' distance moved one by 0.11 eV. No thicker slab of a metal was tested. No shift of a surface species from a free molecule was checked against measurements, and such a one also has the error of the face's vacuum level. The lines are for this coverage, and include the field of the species in the other cells. In three PBEsol tests outside metals, a quarter of the coverage moved a line by 0.14 to 0.37 eV, or 14 to 27% of the species' change to the vacuum level. A line also depends on its structure: bonds 0.02 Å shorter moved one molecule's Hf 4f by 0.22 eV.", "substrate": {"about": "Its own lines are of a hole in a supercell of 96 atoms of the bulk crystal, at the slab's calculated lattice. The scales' crystals have lattices of their own, so even a pure metal's line can differ a little from the one that sets its scale.", "binding_energy_eV": {"Ru 3d5/2": {"r²SCAN": 279.99, "RPBE": 280.0, "PBEsol": 279.99}}, "clean_face's_work_function_eV": {"r²SCAN": 5.05, "RPBE": 4.87, "PBEsol": 5.17}, "work_function_with_the_species_in_r²SCAN_eV": 4.04}, "lines": [{"line": "C 1s", "atom": "C1", "which_is": "C in C6H6, bonded to H and 2 C, and to Ru of the surface", "atoms_like_it_with_itself": 3, "bond_lengths_ang": {"H": [1.08], "C": [1.44, 1.44], "surface Ru": [2.15]}, "height_over_the_clean_face's_outermost_heavy_atom_ang": 2.2, "binding_energy_eV": {"r²SCAN": 284.24, "RPBE": 284.23, "PBEsol": 284.31}, "shifts": [{"from": "free C6H6's C bonded to H and 2 C", "eV": {"r²SCAN": -1.03, "RPBE": -1.13, "PBEsol": -0.92}, "initial-state_part_in_r²SCAN_eV": 1.8, "final-state_part_in_r²SCAN_eV": -2.83}], "in_r²SCAN": {"bader_charge_without_and_with_the_hole_e": [-0.15, -1.23], "species'_gain_of_bader_electrons_with_the_hole": 0.85, "correction_for_the_hole's_images_already_included_eV": 0.0}}, {"line": "C 1s", "atom": "C2", "which_is": "C in C6H6, bonded to H and 2 C", "atoms_like_it_with_itself": 3, "bond_lengths_ang": {"H": [1.09], "C": [1.44, 1.44]}, "height_over_the_clean_face's_outermost_heavy_atom_ang": 2.1, "binding_energy_eV": {"r²SCAN": 284.52, "RPBE": 284.5, "PBEsol": 284.6}, "shifts": [{"from": "free C6H6's C bonded to H and 2 C", "eV": {"r²SCAN": -0.75, "RPBE": -0.86, "PBEsol": -0.63}, "initial-state_part_in_r²SCAN_eV": 2.39, "final-state_part_in_r²SCAN_eV": -3.14}], "in_r²SCAN": {"bader_charge_without_and_with_the_hole_e": [-0.16, -1.21], "species'_gain_of_bader_electrons_with_the_hole": 0.85, "correction_for_the_hole's_images_already_included_eV": 0.0}}, {"line": "Ru 3d5/2", "atom": "Ru3", "which_is": "surface Ru bonded to 9 Ru, and to C of the species", "atoms_like_it_with_itself": 3, "bond_lengths_ang": {"Ru": "2.60 to 2.76", "species C": [2.15]}, "height_over_the_clean_face's_outermost_heavy_atom_ang": 0.0, "binding_energy_eV": {"r²SCAN": 279.73, "RPBE": 279.75, "PBEsol": 279.77}, "shifts": [{"from": "the substrate's own line", "eV": {"r²SCAN": -0.27, "RPBE": -0.24, "PBEsol": -0.23}, "initial-state_part_in_r²SCAN_eV": -0.25, "final-state_part_in_r²SCAN_eV": -0.02}], "in_r²SCAN": {"bader_charge_without_and_with_the_hole_e": [0.1, -0.2], "correction_for_the_hole's_images_already_included_eV": 0.0}}], "agreement_of_the_functionals": {"shifts_whose_sign_they_agree_on": 3, "shifts_whose_sign_they_disagree_on": 0, "their_mean_span": "0.16 eV, or 23% of the shifts' mean size"}, "clean_face's_top_atoms'_binding_energies_in_r²SCAN_eV": ["Ru bonded to 9 Ru, 0.0 Å deep: 279.65", "Ru bonded to 12 Ru, 2.0 Å deep: 280.16"], "structure": {"about": "In Å, with z along the outward normal. The atoms with lines are numbered, and the rest of the species and the slab's nearest atoms follow.", "cell_ang": [[10.788, 0.0, 0.0], [-5.394, 9.343, 0.0], [0.0, 0.0, 19.0]], "atoms": ["C1 0.00 0.00 0.00", "C2 1.25 -0.70 -0.07", "Ru3 1.28 2.31 -2.14", "C 1.25 2.17 0.00", "C 0.01 1.44 -0.07", "C 2.51 0.00 -0.02", "C 2.48 1.44 -0.07", "H 1.25 3.18 0.40", "H -0.90 1.96 0.20", "H -0.87 -0.50 0.40", "H 1.25 -1.76 0.20", "H 3.37 -0.50 0.40", "H 3.40 1.97 0.20", "Ru 2.65 -0.08 -2.15", "Ru -0.10 -0.08 -2.14", "Ru -1.46 2.29 -2.17", "Ru 4.01 2.30 -2.17", "Ru 6.67 6.90 -2.17", "Ru 2.63 3.05 -4.23", "Ru -0.07 3.05 -4.24", "Ru 1.28 0.72 -4.26", "Ru 2.63 4.64 -2.19", "Ru -0.08 4.64 -2.20", "Ru 7.98 -0.07 -2.20", "Ru 3.94 6.92 -2.19", "Ru 5.35 -0.07 -2.20", "Ru -1.40 6.92 -2.20"]}, "run_times": ["the ground state of a slab in VASP, in PBEsol and then RPBE and then r²SCAN (76 atoms): 924 s on 16 vCPUs (AMD EPYC).", "a core hole of a slab in VASP, in PBEsol and then RPBE and then r²SCAN, 3 runs (76 atoms): 1,036 to 1,270 s each on 16 vCPUs (AMD EPYC, Intel Xeon)."]}